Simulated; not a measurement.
{"formula": "Li3TlTh2Te6", "space_group": "C2/m", "property": "relaxed structure and formation energy", "method": {"name": "r²SCAN+rVV10", "program": "our DFT code"}, "notes": ["The values with spin–orbit coupling rest on a further run, with no atom moved. All the others leave it out. In our tests on ThN and ThTe, the coupling raised the formation energy by 0.01 eV per atom in our DFT code, but by 0.06 and 0.03 in VASP.", "The hull is built from a list of measured and predicted phases of these elements, in the same method. Most of those were relaxed by a learned potential and then loosely by DFT, which in a few left the potential's cell as it was.", "In our tests the cohesive energies of Th to Cm missed by up to 1 eV per atom.", "Without spin–orbit coupling, which lowers free atoms of Tl, Pb, Bi and Po, the cohesive energy is too high.", "A label such as Li1 counts that element's sites, in the structure's order.", "The formation energy is relative to bcc Li, hcp Tl, fcc Th and trigonal Te.", "Our list of phases has no other structure of this formula, so none was compared.", "Thorium has no stable isotope, so this crystal is radioactive."], "caution": "Some of these results are doubtful; see the notes after them.", "values": {"formation_energy_eV_per_atom": -1.147, "energy_above_hull_meV_per_atom": 60, "cohesive_energy_eV_per_atom": 4.06, "band_gap_eV": 0.43, "gap_is_direct": false, "least_direct_gap_eV": 0.94, "density_g_per_cm3": 6.43, "volume_Å3_per_atom": 31.31, "magnetic_order": "none", "formation_energy_with_spin_orbit_eV_per_atom": -1.134, "band_gap_with_spin_orbit_eV": 0.41, "least_direct_gap_with_spin_orbit_eV": 0.89, "dimensions_of_bonding": 3, "is_polar": false, "nearest_neighbours_Å": {"Li–Te": 2.95, "Th–Te": 2.98, "Tl–Te": 3.35}, "neighbours": {"Li1": "6 Te (4 at 3.01 and 2 at 3.13 Å) [LiTe₆ octahedron, angles 84 to 96°]", "Li2": "6 Te at 2.95 to 3.24 Å [LiTe₆ octahedron, angles 82 to 104°]", "Tl": "6 Te at 3.35 Å [TlTe₆ octahedron, angles 84 to 96°]", "Th": "6 Te at 2.98 to 3.23 Å [ThTe₆ octahedron, angles 85 to 97°]", "Te1": "3 Li (1 at 3.13 and 2 at 3.21 Å) and 3 Th (2 at 3.18 and 1 at 3.23 Å)", "Te2": "3 Li (1 at 3.03 and 2 at 3.24 Å), 2 Th at 3.13 Å and 1 Tl at 3.35 Å", "Te3": "3 Li (1 at 2.95 and 2 at 3.01 Å), 1 Th at 2.98 Å and 2 Tl at 3.35 Å"}, "lowest_mixture_of_other_formulas": [{"formula": "Li2Te", "space_group": "Fm-3m", "share_of_atoms": 0.375, "formation_energy_eV_per_atom": -1.178, "structure_is_from": "the Materials Project"}, {"formula": "ThTe2", "space_group": "Pnma", "share_of_atoms": 0.375, "formation_energy_eV_per_atom": -1.425, "structure_is_by_analogy": true}, {"formula": "Tl2ThTe3", "space_group": "C2/m", "share_of_atoms": 0.25, "formation_energy_eV_per_atom": -0.927, "structure_is_from": "Alexandria"}], "energy_above_that_mixture_meV_per_atom": 60}, "structure": {"cell": {"a": 18.894, "b": 4.487, "c": 9.003, "beta": 100.06}, "sites": [["Li", "2a", 0, 0, 0], ["Li", "4i", 0.342, 0, 0.6648], ["Tl", "2c", 0, 0, 0.5], ["Th", "4i", 0.3411, 0, 0.1695], ["Te", "4i", 0.1676, 0, 0.0839], ["Te", "4i", 0.1794, 0, 0.5989], ["Te", "4i", 0.4987, 0, 0.7758]], "relaxed_in": "r²SCAN+rVV10", "before_relaxation": {"source": "a calculated one from the Alexandria database", "space_group": "C2/m", "cell": {"a": 18.492, "b": 4.531, "c": 9.767, "beta": 99.87}, "sites": [["Li", "2a", 0, 0, 0], ["Li", "4i", 0.3417, 0, 0.7468], ["Tl", "2c", 0, 0, 0.5], ["Th", "4i", 0.3398, 0, 0.1719], ["Te", "4i", 0.164, 0, 0.0638], ["Te", "4i", 0.1876, 0, 0.626], ["Te", "4i", 0.4964, 0, 0.7737]]}}, "notes_on_the_results": {"notes": ["DFT reaches this structure both by itself and after a learned potential has taken the relaxation's first steps. No distortion of lower symmetry was looked for, except any that an order of spins or orbitals brings, so the crystal may be unstable against one.", "With a gap as narrow as this crystal's, r²SCAN+rVV10 can put the wrong valley lowest, as it does in Ge.", "The crystal's relaxation moved far from the starting structure.", "Through its 6 Te, Li1 shares edges with 6 Li, 2 Tl and 4 Th, and corners with 4 Tl and 2 Th. Through its 6 Te, Li2 shares edges with 6 Li, 2 Tl and 4 Th, and corners with 1 Tl and 5 Th. Through its 6 Te, Tl shares edges with 6 Li, 2 Tl and 4 Th, and corners with 6 Li. Through its 6 Te, Th shares edges with 6 Li, 2 Tl and 4 Th, and corners with 6 Li.", "No moments survive from a start with parallel spins.", "The band gap is indirect, from a point near k = (0.33, 0.11, −0.5) to a point near k = (0.67, 0, 0). The least direct gap lies at a point near k = (0.33, 0.01, −0.36). Here k is in the reciprocal axes of the conventional cell.", "In r²SCAN+rVV10, a gap as narrow as this crystal's is often half the real one, or less."], "on_the_method": {"known_error": "On compounds with a large volume per atom in our tests, it missed measured formation enthalpies by 0.06 eV per atom and volumes by 1.7% on average. Its competing phases and elements may have used any of our builds. Put on one zero, their energies agreed within 0.13 meV per atom in nine of ten, but about one magnetic run in fifty ended in another state."}}, "run_times": {"relaxation_and_ground_state": ["The learned potential PET-MAD, first guess at the structure, which DFT may not use (12 atoms): 13 s on 4 vCPUs (AMD EPYC).", "Our DFT code, r²SCAN+rVV10 single point, 3 runs (12 atoms): from 16 s (36 k-points) to 49 s (25 k-points, spin-polarised) on 4 vCPUs (Intel Xeon), summing to 1.9 min.", "Our DFT code, r²SCAN+rVV10 single point, 2 runs (12 atoms, 120 k-points): 9 to 13 s each on 16 vCPUs (Intel Xeon).", "Our DFT code, r²SCAN+rVV10 relaxation, 4 runs (12 atoms): from 14 s (24 k-points, 6 steps) to 34 s (60 k-points, 10 steps) on 16 vCPUs (Intel Xeon), summing to 91 s.", "Our DFT code, r²SCAN+rVV10 single point with band energies, 4 runs (12 atoms, 80 k-points): from 8 s (bands at 15 k-points) to 26 s (bands at 52 k-points) on 16 vCPUs (Intel Xeon), summing to 58 s.", "Our DFT code, r²SCAN+rVV10+SOC single point with band energies (12 atoms, 36 k-points, bands at 13 k-points): 23 s on 16 vCPUs (Intel Xeon).", "Together these used 60 vCPU-minutes."]}}